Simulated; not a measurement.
{"defect": "N in place of O", "place": "0.8 Å into the amorphous InGaZn₄O₇ from interface 2, amorphous InGaZn₄O₇ over amorphous HfO₂", "stack": "amorphous HfO₂ on amorphous InGaZn₄O₇", "series": ["N on the O site in a stack of amorphous HfO₂ on amorphous InGaZn₄O₇, by its depth at interface 2, amorphous InGaZn₄O₇ over amorphous HfO₂"], "model": "The clean cell has 263 atoms and is 11.0 × 11.0 Å in the plane. It repeats 14 Å of amorphous InGaZn₄O₇ and 12 Å of amorphous HfO₂, with no vacuum. The periodic stack has 14 Å of amorphous InGaZn₄O₇ and 12 Å of amorphous HfO₂, with two abrupt interfaces and no hydrogen. Both glasses were melted and quenched together, with walls to keep their cations from mixing, on the learned potential NEP89, and then annealed on the learned potential PET-MAD, while a restraint kept the layers from polarising along the normal. This one was chosen from 10 that r²SCAN relaxed, by their energies, gaps, built-in fields and odd coordinations. r²SCAN aged it by keeping whichever of 560 local disturbances lowered it, and relaxed its atoms and its period at a fixed area. It is one model of many possible local structures.", "method": "Plane-wave PAW DFT in our DFT code, with waves that fade out about a cutoff of 510 eV and end at 561, the one k-point (¼, ¼, ¼) and 0.01 eV of Gaussian smearing. The meta-GGA r²SCAN and the screened hybrid HSE06 each relaxed all the atoms, at a fixed lattice. The learned potential PET-MAD, which knows no charge, relaxed 48 starts near this site and proposed 12 forms. Rough neutral single points, and then the relaxed states' orbitals, suggested which charges could be stable with the Fermi level between about -0.3 and 4.1 eV on HSE06's scale below. No charge past ±4 was tried, nor past ±2 in a cell that differs from the clean one only by an O atom or an added H. This case is an exception, as its search went on to +5. r²SCAN relaxed the likeliest forms, and some that were built by rule, with the charge +5, +4, +3, +2, +1, 0 or −1. In each charge that it held, it also relaxed any new form among the lowest two that another learned potential found from those forms and 32 or more distortions. That search had two rounds, whose starts and forms are counted together, repeats included. The second had more and other distortions, and handed up to twice as many forms to r²SCAN. In the end, in the model of the images, one Gaussian and its dipole were replaced, unless that gave a lower energy, by three Gaussian charges of either sign, at the defect's centre and 4 Å above and below it, which add up to its own and are fitted to the far atoms' potential. The forms were then ranked again. HSE06 relaxed the lowest of them and further starts, with the charge +5, +4, +3, +2, +1, 0 or −1. Each charge's lowest state was then solved again, in every functional, with a free spin and a search for lower electronic states. A charge counts only if it stays at the defect. Its periodic images are removed by this study's own solution of Komsa and Pasquarello's model, with a Gaussian charge and a fitted dipole between layers of calculated permittivity, lined up at the far atoms. As a check, HSE06 relaxed each state again in a cell of twice the area, without that search. A layer's band edges are calculated apart, in the same functional on a k-mesh, and lined up by the potential at its inner atoms. They are the bulk material's, and lack a thin layer's confinement, though a monolayer's are those of the lone sheet. A crystal's have r²SCAN's shift from spin–orbit coupling, which nothing else has, and a glass's lie in the tails of its bands. No energy has vibrations or temperature.", "known_errors": "Against 10 measured levels of dangling bonds at Si and SiC under SiO₂, HSE06 was 0.58 eV off on average (28% of the gap). That failed our check, as it did no better between like cases than predicting no change. On Si its +1/0 levels were on average 0.31 eV too low (28%), and its 0/−1 levels 0.13 eV too high (12%). On SiC those of a C adatom over a second-layer C, which may not be the measured centre, were 2.01 eV too high (62%). Against 46 measured levels of main-group defects in bulk crystals, placed in the middle of such stacks' channels, HSE06 gave a value for 43, and was 0.13 eV off on average (7% of the gap). That missed our marks, but beat predicting no change between like cases. Against 24 measured levels of transition metals placed likewise, HSE06 was 0.18 eV off on average (13% of the gap). That passed our check. Against 9 measured levels in insulators, which are less surely assigned, HSE06 gave a value for 7, and was 0.54 eV off on average (8% of the insulator's calculated gap), mostly too low. That missed our marks, but beat predicting no change between like cases. Against 36 measured valence offsets at insulators, HSE06 was 0.73 eV off on average (36% of their size), mostly too low. That missed our marks, but beat predicting no change between like cases. HSE06's isotropic hyperfine couplings were a median of 22% from 9 measured ones. That missed our marks, but beat predicting no change between like cases. A 4×4 k-mesh moved r²SCAN's formation energies of seven defects by up to 0.03 eV (about 1%) in a stack on Si that is 12 Å wide, and a Si vacancy's by 0.18 eV (about 5%) in one of 11 Å. The search for forms had one round unless the method says two, and it can miss a lower one, above all in a glass. After one round, a harder search put some charge over 0.1 eV lower in r²SCAN in 18 of 70 random defects, by 0.55 eV on average (19% of those formation energies) and up to 1.3. After two, a third round did so in 8 of 50 others, by 0.47 eV on average (23% of those formation energies) and up to 1.0. A state with fewer than two unpaired electrons had our DFT code's light search for lower electronic states, and its standard one lowered none of 180 such states. In 139 defects, VASP's r²SCAN levels on the same structures differed by 0.02 eV on average (0.8% of the first layer's HSE06 gap).", "notes": ["In HSE06 these atoms have left their sites in the clean stack, by up to 3.3 Å: in charge +5 and +3, Zn45, Zn51, O197 and O237; in charge +4, Zn45, Zn51 and O237; in charge +2, Zn45 and O237; in charge +1, O108 and O237. The energies and levels of such a charge include that rearrangement.", "In charge +4 and +3 the atoms ended in different forms in HSE06 and r²SCAN, so part of their difference is one of structure.", "In HSE06's charge +5 the stack has rebonded well beyond the defect, and an atom over 5 Å away has moved by over 1 Å. Its energy and levels include that rearrangement.", "A cell of twice the area moves HSE06's energy of charge +4 by +0.36 eV, so the values aren't converged to better than that.", "In a cell of twice the area, charge +4 relaxed to other bonds, which is part of its change there.", "In HSE06's charge +3 the atoms that have moved or rebonded reach nearly or right across the cell, so that form may need its own periodic images. ", "A level within about 1 eV of an edge of amorphous InGaZn₄O₇ may be that of a carrier which the glass traps by itself, beside the defect.", "At a level outside the gap of amorphous InGaZn₄O₇, one of the two charges would in time give its carrier to those bands. It stays at the defect here, since this thin cell's gap is wider or its own atoms hold it.", "In the cell of twice the area, the stack rearranged far from the defect in charge +5, so that gives no check."], "conventions": "Edges, levels and orbitals count from each functional's own valence edge of amorphous InGaZn₄O₇, where that layer comes nearest to the defect. A formation energy has the Fermi level there, and exchanges atoms with N₂ molecules and O₂ molecules. Atoms keep their numbers in the clean stack. The near atoms' places count from the defect's centre, with z across the layers. Each is at its periodic image nearest that, so a bond may cross the cell's edge. An IAO charge is an atom's charge in our DFT code's intrinsic atomic orbitals. A distortion includes any shift of whole layers against each other, which so small a cell can exaggerate.", "the_site_in_the_clean_stack_in_HSE06": {"atoms": [{"atom": "O257", "bonds_angstrom": ["Zn 1.945", "Zn 2.096", "In 2.116", "Hf 2.292"], "bond_angles_degrees": [90.9, 105.1, 106.6, 109.8, 115.7, 126.3], "iao_charge": -1.07}]}, "band_edges_eV": {"HSE06": {"amorphous InGaZn₄O₇": {"valence": 0.0, "conduction": 2.47}, "amorphous HfO₂": {"valence": -0.02, "conduction": 5.53}}, "HISS": {"amorphous InGaZn₄O₇": {"valence": 0.0, "conduction": 3.4}, "amorphous HfO₂": {"valence": -0.05, "conduction": 6.3}}, "TASK": {"amorphous InGaZn₄O₇": {"valence": 0.0, "conduction": 2.25}, "amorphous HfO₂": {"valence": -0.2, "conduction": 5.12}}, "r²SCAN": {"amorphous InGaZn₄O₇": {"valence": 0.0, "conduction": 1.32}, "amorphous HfO₂": {"valence": -0.13, "conduction": 4.31}}}, "lowest held charges as the Fermi level rises through the gap of amorphous InGaZn₄O₇": {"HSE06": ["+5", "+4", "−1"], "HISS": ["+5", "+4", "−1"], "TASK": ["+5", "+4", "−1"], "r²SCAN": ["+5", "+4", "+2", "−1"]}, "charge_transition_levels": [{"charges": "+5/+4", "eV": {"HSE06": 0.97, "TASK": 0.19, "r²SCAN": 0.38}, "against amorphous InGaZn₄O₇": {"in the gap": ["HSE06", "HISS", "TASK", "r²SCAN"]}, "in_HSE06": {"both_charges_can_be_the_lowest": true, "note": "The two charges differ in their bonds, so the distortion and any relaxation energy include that rebonding, which may have a barrier.", "from the edges of amorphous InGaZn₄O₇, eV": {"over_valence": 0.97, "under_conduction": 1.51}, "from the edges of amorphous HfO₂, eV": {"over_valence": 0.99, "under_conduction": 4.57}, "at the fixed atoms of charge +5": {"vertical_level_eV": 2.66, "relaxation_energy_eV": 1.69}, "at the fixed atoms of charge +4": {"vertical_level_eV": -0.32}}}, {"charges": "+4/+3", "eV": {"HSE06": 2.52, "HISS": 3.22, "TASK": 1.48, "r²SCAN": 1.2}, "against amorphous InGaZn₄O₇": {"over the conduction edge": ["HSE06"], "in the gap": ["HISS", "TASK", "r²SCAN"]}, "in_HSE06": {"both_charges_can_be_the_lowest": false, "note": "The two charges differ in their bonds, so the distortion and any relaxation energy include that rebonding, which may have a barrier.", "from the edges of amorphous InGaZn₄O₇, eV": {"over_valence": 2.52, "under_conduction": -0.05}, "from the edges of amorphous HfO₂, eV": {"over_valence": 2.54, "under_conduction": 3.01}, "at the fixed atoms of charge +3": {"vertical_level_eV": 0.25, "relaxation_energy_eV": 2.26}}}, {"charges": "+4/+2", "eV": {"HSE06": 2.2, "HISS": 2.7, "TASK": 1.21, "r²SCAN": 1.06}, "against amorphous InGaZn₄O₇": {"in the gap": ["HSE06", "HISS", "TASK", "r²SCAN"]}}, {"charges": "+4/−1", "eV": {"HSE06": 2.11, "HISS": 2.62, "TASK": 1.13, "r²SCAN": 1.08}, "against amorphous InGaZn₄O₇": {"in the gap": ["HSE06", "HISS", "TASK", "r²SCAN"]}, "in_HSE06": {"both_charges_can_be_the_lowest": true, "mass_weighted_distortion_angstrom_root_u": 35.9, "note": "The two charges differ in their bonds, so the distortion and any relaxation energy include that rebonding, which may have a barrier.", "from the edges of amorphous InGaZn₄O₇, eV": {"over_valence": 2.11, "under_conduction": 0.36}, "from the edges of amorphous HfO₂, eV": {"over_valence": 2.13, "under_conduction": 3.43}, "eV in a cell of twice the area": 2.03}}, {"charges": "+3/+2", "eV": {"HSE06": 1.89, "HISS": 2.17, "TASK": 0.94, "r²SCAN": 0.92}, "against amorphous InGaZn₄O₇": {"in the gap": ["HSE06", "HISS", "TASK", "r²SCAN"]}, "in_HSE06": {"both_charges_can_be_the_lowest": false, "note": "The two charges differ in their bonds, so the distortion and any relaxation energy include that rebonding, which may have a barrier.", "from the edges of amorphous InGaZn₄O₇, eV": {"over_valence": 1.89, "under_conduction": 0.59}, "from the edges of amorphous HfO₂, eV": {"over_valence": 1.91, "under_conduction": 3.65}, "at the fixed atoms of charge +2": {"vertical_level_eV": 0.13, "relaxation_energy_eV": 1.75}}}, {"charges": "+2/+1", "eV": {"HSE06": 2.24, "HISS": 2.85, "TASK": 1.44, "r²SCAN": 1.31}, "against amorphous InGaZn₄O₇": {"in the gap": ["HSE06", "HISS", "TASK", "r²SCAN"]}, "in_HSE06": {"both_charges_can_be_the_lowest": false, "mass_weighted_distortion_angstrom_root_u": 22.6, "note": "The two charges differ in their bonds, so the distortion and any relaxation energy include that rebonding, which may have a barrier.", "from the edges of amorphous InGaZn₄O₇, eV": {"over_valence": 2.24, "under_conduction": 0.24}, "from the edges of amorphous HfO₂, eV": {"over_valence": 2.26, "under_conduction": 3.3}, "at the fixed atoms of charge +1": {"vertical_level_eV": 0.37, "relaxation_energy_eV": 1.87}, "eV in a cell of twice the area": 2.11}}, {"charges": "+2/−1", "eV": {"HSE06": 2.05, "HISS": 2.57, "TASK": 1.08, "r²SCAN": 1.1}, "against amorphous InGaZn₄O₇": {"in the gap": ["HSE06", "HISS", "TASK", "r²SCAN"]}}, {"charges": "+1/0", "eV": {"HSE06": 2.35, "HISS": 2.76, "TASK": 0.97, "r²SCAN": 1.17}, "against amorphous InGaZn₄O₇": {"in the gap": ["HSE06", "HISS", "TASK", "r²SCAN"]}, "in_HSE06": {"both_charges_can_be_the_lowest": false, "mass_weighted_distortion_angstrom_root_u": 15.7, "note": "The two charges differ in their bonds, so the distortion and any relaxation energy include that rebonding, which may have a barrier.", "from the edges of amorphous InGaZn₄O₇, eV": {"over_valence": 2.35, "under_conduction": 0.12}, "from the edges of amorphous HfO₂, eV": {"over_valence": 2.37, "under_conduction": 3.18}, "at the fixed atoms of charge 0": {"vertical_level_eV": 0.05, "relaxation_energy_eV": 2.3}, "eV in a cell of twice the area": 2.42}}, {"charges": "0/−1", "eV": {"HISS": 2.1, "TASK": 0.85, "r²SCAN": 0.8}, "against amorphous InGaZn₄O₇": {"in the gap": ["HSE06", "HISS", "TASK", "r²SCAN"]}, "in_HSE06": {"both_charges_can_be_the_lowest": false, "mass_weighted_distortion_angstrom_root_u": 4.5, "from the edges of amorphous InGaZn₄O₇, eV": {"under_conduction": 0.93}, "from the edges of amorphous HfO₂, eV": {"over_valence": 1.57, "under_conduction": 3.99}, "at the fixed atoms of charge 0": {"vertical_level_eV": 2.78, "relaxation_energy_eV": 1.23}, "at the fixed atoms of charge −1": {"vertical_level_eV": 0.5, "relaxation_energy_eV": 1.04}}}], "U = E(q+1) + E(q−1) − 2E(q), in eV, by q": {"+3": {"HSE06": -0.63, "HISS": -1.06, "TASK": -0.54, "r²SCAN": -0.29}, "+2": {"HSE06": 0.35, "HISS": 0.69, "TASK": 0.5, "r²SCAN": 0.39}, "+1": {"HSE06": 0.11, "HISS": -0.09, "TASK": -0.47, "r²SCAN": -0.13}, "0": {"HSE06": -0.8, "HISS": -0.66, "TASK": -0.12, "r²SCAN": -0.37}}, "charge_states": [{"charge": "+5", "formation_energy_eV": {"HSE06": -5.15, "HISS": -7.39, "r²SCAN": -0.3}, "in_HSE06": {"net_spin_moment_mu_B": 0, "atoms": [{"atom": "N264", "bonds_angstrom": {"O197": 1.23, "O108": 1.236, "Zn41": 2.171}, "bond_angles_degrees": [113.4, 120.4, 126.1], "iao_charge": 0.28}, {"atom": "Zn30", "bonds_angstrom": {"O231": 1.856, "O134": 1.881, "O226": 1.944}, "bond_angles_degrees": [109.7, 111.8, 134.1], "iao_charge": 1.48, "iao_charge_in_the_clean_stack": 1.5}, {"atom": "O126", "bonds_angstrom": {"Ga2": 1.84, "In18": 2.018, "Zn27": 2.158}, "bond_angles_degrees": [90.5, 125.4, 141.9], "iao_charge": -0.96, "iao_charge_in_the_clean_stack": -0.95}, {"atom": "Zn37", "bonds_angstrom": {"O117": 1.978, "O127": 2.021, "O137": 2.028, "O220": 2.032}, "bond_angles_degrees": [100.7, 102.1, 104.2, 109.3, 114.1, 123.8], "iao_charge": 1.49, "iao_charge_in_the_clean_stack": 1.5}, {"atom": "O210", "bonds_angstrom": {"Hf175": 1.962, "Hf182": 2.099, "Hf158": 2.28}, "bond_angles_degrees": [94.2, 102.6, 150.9], "iao_charge": -0.77, "iao_charge_in_the_clean_stack": -0.84}, {"atom": "Zn45", "bonds_angstrom": {"O255": 1.891, "O242": 1.968, "O249": 1.993, "O197": 2.232}, "bond_angles_degrees": [78.4, 85.4, 89.8, 115.6, 124.2, 150.6], "iao_charge": 1.53, "iao_charge_in_the_clean_stack": 1.5}, {"atom": "O198", "bonds_angstrom": {"Zn38": 1.938, "Zn42": 1.939, "Hf179": 2.076}, "bond_angles_degrees": [87.6, 120.4, 122.1], "iao_charge": -1.13, "iao_charge_in_the_clean_stack": -1.37}, {"atom": "Zn51", "bonds_angstrom": {"O193": 1.886, "O252": 2.009, "O223": 2.139}, "bond_angles_degrees": [91.9, 126.8, 128.3], "iao_charge": 1.46, "iao_charge_in_the_clean_stack": 1.48}], "new_bonds_angstrom": {"In18–O226": 2.06, "Zn27–O126": 2.16, "Zn41–N264": 2.17, "Zn45–O197": 2.23, "Zn45–O255": 1.89, "Zn51–O223": 2.14, "Zn60–O74": 2.0, "Zn61–O134": 2.17, "O94–Hf173": 2.53, "O108–N264": 1.24, "Hf158–O210": 2.28, "Hf179–O198": 2.08, "Hf183–O237": 2.14, "O197–N264": 1.23}, "broken_bonds_angstrom": {"Zn30–O126": 3.11, "Zn37–O210": 3.13, "Zn45–O198": 4.1, "Zn51–O197": 4.41, "Zn51–O226": 3.89, "Zn58–O197": 4.54, "Zn60–O223": 2.72, "O108–Hf146": 3.96, "O108–Hf179": 3.33, "Hf148–O197": 4.65, "Hf150–O196": 2.96, "Hf178–O237": 3.89}, "largest_move_of_a_host_atom_angstrom": {"within 5 Å": 3.27, "beyond": 1.19}, "localised_orbitals": [{"eV": 2.12, "spin": "both", "filling": 0.0, "share_on_the_near_atoms": 0.96, "largest_shares": {"N264": 0.45, "O108": 0.21, "O197": 0.19}}], "included_correction_for_periodic_images_eV": 1.42, "near_atoms_angstrom": {"N264": [-0.04, 0.04, 0.52], "O108": [0.13, 0.19, -0.7], "O197": [-0.33, 1.08, 1.1], "Zn41": [0.3, -1.89, 1.44], "Hf183": [0.25, -1.62, -1.99], "Zn45": [0.19, 2.54, -0.51], "O244": [1.19, -2.47, -0.31], "O263": [-2.38, 1.62, -0.96], "O120": [-1.52, -2.38, -1.5], "O222": [0.47, -0.45, 3.2], "In18": [-2.63, 1.61, 1.15], "O242": [2.01, 2.37, -1.25], "O223": [-1.68, -2.25, 1.89], "O198": [3.51, 0.22, 0.17], "Zn58": [-2.27, -2.91, 0.15], "O249": [0.95, 3.43, 1.11], "Hf179": [3.21, 0.8, -1.8], "O252": [-2.81, 0.34, 2.83], "O255": [-0.22, 3.43, -2.12], "O126": [-2.16, 3.47, 1.79], "Ga2": [-0.46, 4.09, 2.12], "Zn51": [-3.54, -1.52, 2.63], "Zn42": [4.71, -1.22, 0.65], "Zn38": [4.52, 1.35, 1.38], "O226": [-4.61, 1.61, 0.6], "O193": [-5.27, -2.04, 2.07], "Zn30": [-4.95, 3.52, 0.42], "O231": [-4.69, 4.04, -1.34], "Zn27": [-2.92, 5.49, 1.83], "O134": [-4.88, 4.98, 1.6], "Hf158": [2.32, 3.69, -9.01], "Hf182": [2.59, 0.8, -10.38], "O137": [2.92, 0.28, 11.07], "O210": [2.14, 2.73, -11.07], "O117": [3.37, 0.43, -12.37], "O220": [2.31, 3.26, 12.36], "Zn37": [2.32, 1.27, 12.74], "O127": [0.49, 0.46, 13.02], "Hf175": [2.48, 4.24, -12.28]}}, "higher_forms_without_the_electronic_search": {"r²SCAN": [{"eV_higher": 0.58, "net_spin_moment_mu_B": 0, "new_bonds_angstrom": {"In18–O226": 2.11, "Zn27–O126": 2.25, "Zn45–O197": 2.22, "Zn45–O255": 1.84, "Zn51–O223": 2.16, "Zn60–O74": 1.99, "Zn61–O134": 2.24, "O94–Hf173": 2.64, "O108–N264": 1.26, "Hf158–O210": 2.29, "Hf179–O198": 2.06, "Hf183–O237": 2.11, "O197–N264": 1.26}, "broken_bonds_angstrom": {"Zn30–O126": 2.87, "Zn37–O210": 3.13, "Zn45–O198": 4.33, "Zn51–O197": 4.73, "Zn51–O226": 3.81, "Zn58–O197": 4.8, "Zn60–O223": 2.72, "O108–Hf146": 4.51, "O108–Hf179": 4.27, "Hf148–O197": 4.71, "Hf150–O196": 2.96, "Hf178–O237": 4.0}}]}}, {"charge": "+4", "formation_energy_eV": {"HSE06": -4.18, "HISS": -6.1, "r²SCAN": 0.07}, "in_HSE06": {"net_spin_moment_mu_B": 1, "atoms": [{"atom": "N264", "bonds_angstrom": {"O197": 1.32, "O108": 1.334, "Hf183": 2.275}, "bond_angles_degrees": [111.2, 121.3, 126.8], "iao_charge": 0.08}, {"atom": "Zn30", "bonds_angstrom": {"O231": 1.857, "O134": 1.874, "O226": 1.923}, "bond_angles_degrees": [107.2, 122.5, 130.0], "iao_charge": 1.48, "iao_charge_in_the_clean_stack": 1.5}, {"atom": "O126", "bonds_angstrom": {"Ga2": 1.846, "In18": 2.04, "Zn52": 2.289}, "bond_angles_degrees": [84.6, 119.0, 146.9], "iao_charge": -0.95, "iao_charge_in_the_clean_stack": -0.95}, {"atom": "Zn37", "bonds_angstrom": {"O117": 1.977, "O127": 2.023, "O137": 2.025, "O220": 2.033}, "bond_angles_degrees": [101.0, 101.8, 104.0, 109.1, 114.0, 124.1], "iao_charge": 1.49, "iao_charge_in_the_clean_stack": 1.5}, {"atom": "O210", "bonds_angstrom": {"Hf175": 1.96, "Hf182": 2.097, "Hf158": 2.297}, "bond_angles_degrees": [93.8, 102.5, 151.0], "iao_charge": -0.77, "iao_charge_in_the_clean_stack": -0.84}, {"atom": "Zn45", "bonds_angstrom": {"O255": 1.936, "O242": 1.957, "O249": 2.016, "O108": 2.016}, "bond_angles_degrees": [83.4, 89.5, 97.0, 114.3, 121.3, 138.6], "iao_charge": 1.54, "iao_charge_in_the_clean_stack": 1.5}, {"atom": "O198", "bonds_angstrom": {"Zn42": 1.903, "Zn38": 1.963, "Hf179": 2.074}, "bond_angles_degrees": [88.7, 116.2, 122.3], "iao_charge": -1.13, "iao_charge_in_the_clean_stack": -1.37}, {"atom": "Zn51", "bonds_angstrom": {"O193": 1.856, "O252": 1.877, "O110": 2.101, "O93": 2.15}, "bond_angles_degrees": [87.2, 92.9, 99.4, 104.9, 116.1, 149.9], "iao_charge": 1.48, "iao_charge_in_the_clean_stack": 1.48}], "new_bonds_angstrom": {"Ga3–O67": 2.02, "In18–O108": 2.24, "In18–O226": 2.12, "Zn45–O108": 2.02, "Zn45–O255": 1.94, "Zn51–O93": 2.15, "Zn51–O110": 2.1, "Zn52–O126": 2.29, "Zn60–O74": 2.12, "O94–Hf173": 2.57, "O108–N264": 1.33, "Hf158–O210": 2.3, "Hf179–O198": 2.07, "Hf183–O237": 2.12, "Hf183–N264": 2.27, "O197–N264": 1.32}, "broken_bonds_angstrom": {"Zn30–O126": 3.09, "Zn37–O210": 3.12, "Zn45–O198": 3.97, "Zn51–O197": 3.82, "Zn51–O226": 3.27, "Zn60–O223": 2.73, "O108–Hf146": 4.93, "O108–Hf179": 4.18, "O108–Hf183": 3.25, "Hf150–O196": 2.94, "Hf178–O237": 3.98}, "largest_move_of_a_host_atom_angstrom": {"within 5 Å": 3.36, "beyond": 0.86}, "hirshfeld_spins": {"N264": 0.52, "O197": 0.19, "O108": 0.17}, "hyperfine_couplings_MHz": [{"atom": "N264", "isotope": "N-14", "isotropic": 36.5, "principal_values": [-0.4, 0.9, 109.0]}, {"atom": "O197", "isotope": "O-17", "isotropic": -19.2, "principal_values": [-86.1, 12.5, 15.9]}, {"atom": "O108", "isotope": "O-17", "isotropic": -19.9, "principal_values": [-80.1, 8.7, 11.8]}, {"atom": "Zn45", "isotope": "Zn-67", "isotropic": 21.9, "principal_values": [20.1, 20.8, 24.9]}], "localised_orbitals": [{"eV": 0.28, "spin": "up", "filling": 1.0, "share_on_the_near_atoms": 0.95, "largest_shares": {"N264": 0.41, "O197": 0.22, "O108": 0.19}}, {"eV": 3.4, "spin": "down", "filling": 0.0, "share_on_the_near_atoms": 0.94, "largest_shares": {"N264": 0.45, "O197": 0.15, "O108": 0.13, "Hf183": 0.07}}], "included_correction_for_periodic_images_eV": 0.69, "near_atoms_angstrom": {"O108": [-0.44, 0.62, 0.29], "N264": [-0.95, -0.33, -0.5], "O197": [-2.22, -0.56, -0.2], "Zn45": [0.14, 2.36, -0.54], "Zn41": [0.56, -1.91, 1.4], "Hf183": [0.18, -1.66, -1.95], "O244": [1.34, -2.39, -0.34], "In18": [-2.43, 1.22, 1.1], "O222": [0.53, -0.47, 3.1], "O223": [-1.22, -2.46, 1.79], "O242": [1.96, 2.35, -1.26], "O263": [-2.5, 1.98, -1.01], "O198": [3.45, 0.32, 0.22], "O249": [3.22, 1.15], "Zn58": [-2.2, -2.8, 0.17], "O120": [-1.41, -2.84, -1.63], "Hf179": [3.18, 0.8, -1.78], "O255": [-0.24, 3.41, -2.12], "O252": [-2.81, 0.21, 2.93], "O126": [-2.2, 2.87, 2.28], "Ga2": [-0.6, 3.78, 2.25], "Zn42": [4.5, -1.23, 0.58], "O226": [-4.49, 1.45, 0.63], "Zn38": [4.65, 1.34, 1.39], "Zn51": [-4.37, -0.84, 2.95], "Zn52": [-3.83, 1.91, 3.57], "Zn30": [-4.57, 3.36, 0.35], "O193": [5.44, -1.96, 2.09], "O93": [5.36, 0.88, 3.22], "O231": [-4.75, 4.12, -1.33], "O134": [-4.64, 4.75, 1.6], "O110": [-4.67, -2.0, 4.67], "Hf158": [2.29, 3.71, -9.0], "Hf182": [2.59, 0.82, -10.37], "O137": [2.93, 0.29, 11.08], "O210": [2.13, 2.74, -11.08], "O117": [3.37, 0.44, -12.37], "O220": [2.31, 3.28, 12.36], "Zn37": [2.33, 1.28, 12.74], "O127": [0.49, 0.48, 13.02], "Hf175": [2.47, 4.25, -12.28]}}, "change of HSE06's formation energy in a cell of twice the area, eV": 0.36, "higher_forms_without_the_electronic_search": {"HSE06": [{"eV_higher": 0.31, "net_spin_moment_mu_B": 1, "new_bonds_angstrom": {"In18–O226": 2.09, "Zn27–O126": 2.13, "Zn41–N264": 2.03, "Zn45–O108": 2.21, "Zn45–O197": 2.1, "Zn45–O255": 1.94, "Zn51–O223": 2.02, "Zn60–O74": 2.0, "Zn61–O134": 2.14, "O94–Hf173": 2.57, "O108–N264": 1.32, "Hf158–O210": 2.3, "Hf179–O198": 2.07, "Hf183–O237": 2.2, "O197–N264": 1.33}, "broken_bonds_angstrom": {"Zn30–O126": 2.97, "Zn37–O210": 3.12, "Zn45–O198": 3.99, "Zn51–O197": 4.27, "Zn51–O226": 3.74, "Zn58–O197": 4.56, "Zn60–O223": 2.75, "O108–Hf146": 3.89, "O108–Hf179": 3.17, "Hf148–O197": 4.55, "Hf150–O196": 2.94, "Hf178–O237": 3.82}}], "r²SCAN": [{"eV_higher": 0.11, "net_spin_moment_mu_B": 1, "new_bonds_angstrom": {"In18–O108": 2.25, "In18–O226": 2.12, "Zn45–O108": 2.01, "Zn51–O223": 2.17, "Zn60–O74": 2.0, "Zn61–O134": 2.26, "O94–Hf173": 2.68, "O108–N264": 1.36, "Hf158–O210": 2.31, "Hf179–O198": 2.07, "Hf183–O237": 2.11, "Hf183–N264": 2.29, "O197–N264": 1.33}, "broken_bonds_angstrom": {"Zn30–O126": 2.84, "Zn37–O210": 3.12, "Zn45–O198": 4.04, "Zn51–O197": 3.24, "Zn51–O226": 3.8, "Zn60–O223": 2.73, "O108–Hf146": 5.0, "O108–Hf179": 4.22, "O108–Hf183": 3.28, "Hf150–O196": 2.93, "Hf178–O237": 3.98}}, {"eV_higher": 0.15, "net_spin_moment_mu_B": 1, "new_bonds_angstrom": {"In18–O226": 2.11, "Zn41–O197": 2.09, "Zn45–O126": 2.06, "Zn45–O255": 1.96, "Zn45–N264": 2.09, "Zn51–O110": 2.18, "Zn51–O223": 2.1, "Zn60–O74": 1.98, "O108–N264": 1.32, "Hf158–O210": 2.31, "Hf179–O198": 2.11, "Hf183–O237": 2.37, "O197–N264": 1.37}, "broken_bonds_angstrom": {"Zn30–O126": 3.26, "Zn37–O210": 3.11, "Zn45–O198": 4.18, "Zn51–O197": 3.94, "Zn51–O226": 3.78, "Zn58–O197": 3.18, "Zn60–O223": 2.81, "O108–Hf146": 3.84, "Hf148–O197": 4.18, "Hf150–O196": 2.91, "Hf178–O237": 3.66}}, {"eV_higher": 0.61, "net_spin_moment_mu_B": 1, "new_bonds_angstrom": {"In18–O226": 2.09, "In18–N264": 2.4, "Zn41–N264": 2.23, "Zn45–O108": 2.05, "Zn45–O255": 1.96, "Zn51–O223": 2.08, "Zn60–O74": 2.0, "Zn61–O134": 2.23, "O94–Hf173": 2.55, "O108–N264": 1.37, "Hf158–O210": 2.31, "Hf179–O198": 2.07, "Hf183–O237": 2.17, "O197–N264": 1.35}, "broken_bonds_angstrom": {"Zn23–O249": 2.37, "Zn30–O126": 2.95, "Zn37–O210": 3.11, "Zn45–O198": 4.08, "Zn51–O197": 3.11, "Zn51–O226": 3.88, "Zn60–O223": 2.76, "O108–Hf146": 3.89, "O108–Hf179": 3.69, "Hf150–O196": 2.92, "Hf178–O237": 3.86}}]}}, {"charge": "+3", "formation_energy_eV": {"HSE06": -1.66, "HISS": -2.88, "r²SCAN": 1.28}, "in_HSE06": {"net_spin_moment_mu_B": 0, "atoms": [{"atom": "N264", "bonds_angstrom": {"O108": 1.412, "O197": 1.441, "Zn41": 2.051, "In18": 2.167}, "bond_angles_degrees": [96.8, 100.9, 104.6, 106.9, 116.0, 126.9], "iao_charge": -0.25}, {"atom": "In18", "bonds_angstrom": {"O126": 2.044, "O226": 2.136, "O252": 2.15, "N264": 2.167, "O263": 2.249}, "iao_charge": 1.0, "iao_charge_in_the_clean_stack": 1.07}, {"atom": "O197", "bonds_angstrom": {"N264": 1.441, "Zn58": 2.045, "Hf183": 2.213}, "bond_angles_degrees": [91.6, 98.3, 118.2], "iao_charge": -0.65, "iao_charge_in_the_clean_stack": -1.1}, {"atom": "Zn37", "bonds_angstrom": {"O117": 1.972, "O127": 2.021, "O220": 2.032, "O137": 2.037}, "bond_angles_degrees": [100.8, 102.0, 104.0, 108.8, 114.2, 124.3], "iao_charge": 1.49, "iao_charge_in_the_clean_stack": 1.5}, {"atom": "O210", "bonds_angstrom": {"Hf175": 1.951, "Hf182": 2.087, "Hf158": 2.338}, "bond_angles_degrees": [93.2, 101.9, 152.0], "iao_charge": -0.77, "iao_charge_in_the_clean_stack": -0.84}, {"atom": "Zn45", "bonds_angstrom": {"O255": 1.931, "O108": 1.958, "O242": 1.97, "O249": 2.05}, "bond_angles_degrees": [83.7, 86.8, 97.9, 114.5, 116.0, 129.4], "iao_charge": 1.54, "iao_charge_in_the_clean_stack": 1.5}, {"atom": "O198", "bonds_angstrom": {"Zn42": 1.927, "Zn38": 1.951, "Hf179": 2.069}, "bond_angles_degrees": [88.0, 117.6, 121.6], "iao_charge": -1.13, "iao_charge_in_the_clean_stack": -1.37}, {"atom": "Zn51", "bonds_angstrom": {"O193": 1.897, "O252": 2.006, "O223": 2.033}, "bond_angles_degrees": [95.4, 123.3, 131.4], "iao_charge": 1.46, "iao_charge_in_the_clean_stack": 1.48}], "new_bonds_angstrom": {"Ga3–O67": 2.18, "In18–O226": 2.14, "In18–N264": 2.17, "Zn41–N264": 2.05, "Zn45–O108": 1.96, "Zn51–O223": 2.03, "Zn54–O120": 2.1, "Zn60–O74": 2.0, "O108–N264": 1.41, "Hf158–O210": 2.34, "Hf179–O198": 2.07, "Hf183–O197": 2.21, "Hf183–O237": 2.23, "O197–N264": 1.44}, "broken_bonds_angstrom": {"In18–O197": 2.74, "Zn37–O210": 3.1, "Zn45–O198": 3.96, "Zn51–O197": 3.72, "Zn51–O226": 3.8, "Zn54–O255": 2.59, "Zn60–O223": 2.82, "O108–Hf146": 4.05, "O108–Hf179": 3.35, "Hf148–O197": 3.14, "Hf150–O196": 2.89, "Hf178–O237": 3.9}, "largest_move_of_a_host_atom_angstrom": {"within 5 Å": 2.31, "beyond": 0.84}, "localised_orbitals": [{"eV": 0.68, "spin": "both", "filling": 1.0, "share_on_the_near_atoms": 0.93, "largest_shares": {"N264": 0.32, "O197": 0.19, "O108": 0.15, "Zn41": 0.06}}], "included_correction_for_periodic_images_eV": 0.53, "near_atoms_angstrom": {"O108": [0.18, 0.3, -0.54], "N264": [-0.77, -0.23, 0.37], "O197": [-1.62, -0.97, -0.52], "Zn41": [0.21, -1.67, 1.46], "Zn45": [0.23, 2.25, -0.64], "Hf183": [0.09, -1.51, -1.82], "O244": [1.16, -2.41, -0.26], "In18": [-2.28, 1.15, 1.08], "O263": [-2.36, 1.79, -1.07], "O222": [0.46, -0.43, 3.18], "O242": [2.07, 2.44, -1.32], "O249": [0.88, 3.22, 1.05], "O223": [-1.71, -2.44, 1.97], "O198": [3.56, 0.29, 0.2], "Zn58": [-2.18, -2.86, 0.03], "Hf179": [3.24, 0.82, -1.77], "O120": [-1.28, -3.15, -1.75], "O255": [-0.2, 3.42, -2.12], "O252": [-2.77, 0.18, 2.94], "O126": [-2.18, 3.1, 1.68], "O226": [-4.34, 1.45, 0.64], "Zn51": [-3.48, -1.67, 2.62], "Zn42": [4.72, -1.18, 0.67], "Zn38": [4.71, 1.44, 1.28], "O193": [-5.27, -2.03, 2.1], "Hf158": [2.29, 3.72, -8.99], "Hf182": [2.59, 0.82, -10.36], "O137": [2.92, 0.26, 11.08], "O210": [2.13, 2.72, -11.1], "O117": [3.36, 0.42, -12.37], "O220": [2.3, 3.25, 12.35], "Zn37": [2.32, 1.25, 12.75], "O127": [0.48, 0.45, 13.03], "Hf175": [2.46, 4.24, -12.28]}}, "higher_forms_without_the_electronic_search": {"r²SCAN": [{"eV_higher": 0.18, "net_spin_moment_mu_B": 0, "new_bonds_angstrom": {"In18–O108": 2.17, "In18–O226": 2.14, "Zn41–N264": 2.11, "Zn45–O108": 1.94, "Zn45–O255": 1.95, "Zn51–O110": 2.29, "Zn51–O223": 2.04, "Zn60–O74": 2.0, "Zn61–O134": 2.26, "O108–N264": 1.43, "Hf158–O210": 2.33, "Hf179–O198": 2.06, "Hf183–O237": 2.17, "Hf183–N264": 2.24, "O197–N264": 1.47}, "broken_bonds_angstrom": {"Zn37–O210": 3.1, "Zn45–O198": 4.05, "Zn51–O197": 3.29, "Zn51–O226": 3.82, "Zn60–O223": 2.74, "O108–Hf146": 5.12, "O108–Hf179": 4.24, "O108–Hf183": 3.37, "Hf150–O196": 2.91, "Hf178–O237": 3.97}}, {"eV_higher": 0.36, "net_spin_moment_mu_B": 2, "new_bonds_angstrom": {"In18–O226": 2.23, "In18–N264": 2.46, "Zn41–N264": 2.13, "Zn45–O108": 2.24, "Zn45–O255": 1.94, "Zn45–O263": 2.16, "Zn51–Zn58": 2.58, "Zn51–O223": 2.19, "Zn60–O74": 2.04, "Zn61–O134": 2.22, "O108–N264": 1.26, "Hf158–O210": 2.32, "Hf179–O198": 2.07, "Hf183–O237": 2.18}, "broken_bonds_angstrom": {"Zn37–O210": 3.1, "Zn45–O198": 4.18, "Zn51–O226": 3.29, "Zn60–O223": 2.73, "O108–Hf146": 4.04, "O108–Hf179": 3.3, "Hf150–O196": 2.88, "Hf178–O237": 3.81}}, {"eV_higher": 0.58, "net_spin_moment_mu_B": 0, "new_bonds_angstrom": {"In18–O226": 2.12, "Zn27–O126": 2.18, "Zn41–N264": 1.94, "Zn45–O108": 2.28, "Zn45–O197": 1.99, "Zn45–O255": 1.95, "Zn51–O223": 2.0, "Zn60–O74": 2.02, "Zn61–O134": 2.16, "O94–Hf173": 2.72, "O108–N264": 1.44, "Hf158–O210": 2.33, "Hf179–O198": 2.08, "Hf183–O237": 2.36, "O197–N264": 1.43}, "broken_bonds_angstrom": {"Zn30–O126": 2.82, "Zn37–O210": 3.1, "Zn45–O198": 3.98, "Zn51–O197": 4.26, "Zn51–O226": 3.68, "Zn58–O197": 4.38, "Zn60–O223": 2.71, "O108–Hf146": 3.83, "Hf148–O197": 4.5, "Hf150–O196": 2.93, "Hf178–O237": 3.65}}, {"eV_higher": 0.85, "net_spin_moment_mu_B": 2, "new_bonds_angstrom": {"In18–O226": 2.32, "In18–N264": 2.34, "Zn45–N264": 2.02, "O108–N264": 1.25, "Hf158–O210": 2.31, "Hf179–O198": 2.37, "Hf183–O237": 2.24}, "broken_bonds_angstrom": {"Zn37–O210": 3.11, "Zn51–O226": 2.42, "O108–Hf146": 3.79, "O108–Hf179": 3.59, "Hf150–O196": 2.9, "Hf178–O237": 3.78}}]}}, {"charge": "+2", "formation_energy_eV": {"HSE06": 0.23, "HISS": -0.71, "r²SCAN": 2.2}, "in_HSE06": {"net_spin_moment_mu_B": 1, "atoms": [{"atom": "N264", "bonds_angstrom": {"O108": 1.349, "Zn41": 2.016, "In18": 2.179}, "bond_angles_degrees": [108.6, 118.9, 123.2], "iao_charge": -0.45}, {"atom": "Zn23", "bonds_angstrom": {"O107": 1.987, "O189": 2.007, "O215": 2.049, "O221": 2.107}, "bond_angles_degrees": [86.3, 86.4, 102.3, 104.1, 108.0, 163.8], "iao_charge": 1.51, "iao_charge_in_the_clean_stack": 1.51}, {"atom": "O249", "bonds_angstrom": {"Ga2": 1.853, "Zn45": 2.014, "In17": 2.179}, "bond_angles_degrees": [95.0, 112.8, 137.7], "iao_charge": -1.01, "iao_charge_in_the_clean_stack": -1.04}, {"atom": "Zn37", "bonds_angstrom": {"O117": 1.979, "O137": 2.003, "O127": 2.028, "O220": 2.035}, "bond_angles_degrees": [101.5, 102.0, 103.4, 109.5, 113.7, 124.1], "iao_charge": 1.49, "iao_charge_in_the_clean_stack": 1.5}, {"atom": "O210", "bonds_angstrom": {"Hf175": 1.957, "Hf182": 2.099, "Hf158": 2.31}, "bond_angles_degrees": [93.7, 102.2, 151.2], "iao_charge": -0.77, "iao_charge_in_the_clean_stack": -0.84}, {"atom": "Zn45", "bonds_angstrom": {"O255": 1.941, "O242": 1.999, "O249": 2.014, "O108": 2.062}, "bond_angles_degrees": [83.1, 85.8, 89.4, 115.4, 115.7, 127.5], "iao_charge_in_the_clean_stack": 1.5}, {"atom": "O198", "bonds_angstrom": {"Zn42": 1.894, "Zn38": 1.967, "Hf179": 2.068}, "bond_angles_degrees": [95.0, 112.5, 117.1], "iao_charge": -1.13, "iao_charge_in_the_clean_stack": -1.37}, {"atom": "O108", "bonds_angstrom": {"N264": 1.349, "Zn45": 2.062, "Hf183": 2.14}, "bond_angles_degrees": [99.3, 112.8, 146.1], "iao_charge": -0.52, "iao_charge_in_the_clean_stack": -0.8}], "new_bonds_angstrom": {"In18–N264": 2.18, "Zn41–N264": 2.02, "Zn45–O108": 2.06, "Zn45–O255": 1.94, "O108–N264": 1.35, "Hf158–O210": 2.31, "Hf179–O198": 2.07, "Hf183–O237": 2.24}, "broken_bonds_angstrom": {"Zn23–O249": 2.36, "Zn37–O210": 3.11, "Zn45–O198": 3.9, "O108–Hf146": 3.92, "O108–Hf179": 3.23, "Hf150–O196": 2.89, "Hf178–O237": 3.76}, "largest_move_of_a_host_atom_angstrom": {"within 5 Å": 2.1, "beyond": 0.85}, "hirshfeld_spins": {"N264": 0.67, "O108": 0.21}, "hyperfine_couplings_MHz": [{"atom": "In18", "isotope": "In-115", "isotropic": -165.9, "principal_values": [-177.2, -166.5, -154.1]}, {"atom": "N264", "isotope": "N-14", "isotropic": 40.9, "principal_values": [-0.4, 4.3, 118.9]}, {"atom": "O108", "isotope": "O-17", "isotropic": -25.6, "principal_values": [-99.3, 9.6, 13.0]}, {"atom": "Zn41", "isotope": "Zn-67", "isotropic": -25.9, "principal_values": [-27.9, -26.1, -23.7]}], "localised_orbitals": [{"eV": 0.17, "spin": "up", "filling": 1.0, "share_on_the_near_atoms": 0.87, "largest_shares": {"N264": 0.43, "O108": 0.19, "O223": 0.09}}, {"eV": 0.32, "spin": "up", "filling": 1.0, "share_on_the_near_atoms": 0.87, "largest_shares": {"N264": 0.36, "O108": 0.22, "O197": 0.11}}, {"eV": 0.57, "spin": "down", "filling": 1.0, "share_on_the_near_atoms": 0.89, "largest_shares": {"N264": 0.37, "O108": 0.19, "Zn41": 0.08}}, {"eV": 3.89, "spin": "down", "filling": 0.0, "share_on_the_near_atoms": 0.52, "largest_shares": {"N264": 0.29, "O108": 0.1}}, {"eV": 4.01, "spin": "down", "filling": 0.0, "share_on_the_near_atoms": 0.5, "largest_shares": {"N264": 0.28, "O108": 0.08}}], "included_correction_for_periodic_images_eV": 0.2, "near_atoms_angstrom": {"N264": [-0.06, 0.0, 0.57], "O108": [0.24, 0.23, -0.73], "Zn41": [0.46, -1.76, 1.38], "Zn45": [0.13, 2.29, -0.73], "In18": [-1.91, 1.05, 1.05], "Hf183": [0.24, -1.91], "O244": [-2.47, -0.36], "O197": [-2.88, -0.57, 0.15], "O263": [-2.2, -1.01], "O120": [-1.43, -2.54, -1.52], "O222": [0.47, -0.44, 3.25], "O223": [-1.33, -2.34, 1.98], "Zn58": [-2.33, -2.46, 0.26], "O242": [2.02, 2.37, -1.36], "O198": [3.38, 0.36, 0.22], "O249": [0.79, 3.21, 0.93], "Hf179": [3.24, 0.79, -1.8], "O126": [-2.17, 3.01, 1.67], "O255": [-0.18, 3.46, -2.26], "Ga2": [-0.59, 3.88, 1.98], "Zn42": [4.3, -1.26, 0.55], "In17": [2.63, 3.94, 0.03], "Zn23": [2.13, 3.26, 2.88], "O215": [0.22, 3.3, 3.61], "Zn38": [4.6, 1.48, 1.28], "O189": [3.73, 3.21, 1.66], "O221": [2.5, 1.74, 4.28], "O107": [2.89, 4.95, 3.59], "Hf158": [2.3, 3.71, -9.01], "Hf182": [2.58, 0.81, -10.38], "O137": [2.94, 0.26, 11.12], "O210": [2.12, 2.73, -11.09], "O117": [3.37, 0.43, -12.36], "O220": [2.29, 3.25, 12.36], "Zn37": [2.32, 1.26, 12.75], "O127": [0.48, 0.45, 13.04], "Hf175": [2.46, 4.24, -12.29]}}, "change of HSE06's formation energy in a cell of twice the area, eV": 0.05, "higher_forms_without_the_electronic_search": {"r²SCAN": [{"eV_higher": 0.07, "net_spin_moment_mu_B": 1, "new_bonds_angstrom": {"In18–O226": 2.37, "In18–N264": 2.24, "Zn41–N264": 1.98, "Zn45–O108": 2.04, "Zn45–O255": 1.96, "Zn51–O223": 2.19, "Zn60–O74": 2.06, "Zn61–O134": 2.23, "O108–N264": 1.37, "Hf158–O210": 2.34, "Hf179–O198": 2.06, "Hf183–O237": 2.22}, "broken_bonds_angstrom": {"Zn37–O210": 3.09, "Zn45–O198": 4.03, "Zn51–O226": 3.21, "Zn60–O223": 2.73, "O108–Hf146": 3.95, "O108–Hf179": 3.29, "Hf150–O196": 2.87, "Hf178–O237": 3.76}}, {"eV_higher": 0.4, "net_spin_moment_mu_B": 1, "new_bonds_angstrom": {"In18–N264": 2.16, "Zn41–N264": 2.14, "Zn45–N264": 1.96, "O108–N264": 1.34, "Hf158–O210": 2.33, "Hf179–O198": 2.33, "Hf183–O237": 2.31}, "broken_bonds_angstrom": {"Zn37–O210": 3.09, "O108–Hf146": 3.82, "O108–Hf179": 3.56, "O119–Hf171": 2.98, "Hf150–O196": 2.89, "Hf178–O237": 3.73}}, {"eV_higher": 0.44, "net_spin_moment_mu_B": 1, "new_bonds_angstrom": {"In18–N264": 2.16, "Zn41–N264": 2.14, "Zn45–N264": 1.95, "O108–N264": 1.34, "Hf179–O198": 2.32, "Hf183–O237": 2.31}, "broken_bonds_angstrom": {"O108–Hf146": 3.84, "O108–Hf179": 3.56, "O119–Hf171": 2.99, "Hf178–O237": 3.69}}, {"eV_higher": 0.98, "net_spin_moment_mu_B": 1, "new_bonds_angstrom": {"In18–O108": 2.23, "In18–N264": 2.23, "Zn30–O263": 2.28, "Zn41–N264": 1.89, "Zn45–O255": 1.98, "Zn60–O74": 2.07, "Hf158–O210": 2.34, "Hf179–O198": 2.09, "Hf183–O237": 2.21, "O223–N264": 1.37}, "broken_bonds_angstrom": {"Zn37–O210": 3.08, "Zn41–O222": 2.61, "Zn41–O223": 2.76, "Zn45–O198": 3.67, "Zn60–O223": 2.79, "O108–Hf146": 4.03, "O108–Hf179": 3.53, "Hf150–O196": 2.91, "Hf178–O237": 3.77}}]}}, {"charge": "+1", "formation_energy_eV": {"HSE06": 2.46, "HISS": 2.14, "r²SCAN": 3.5}, "in_HSE06": {"net_spin_moment_mu_B": 0, "atoms": [{"atom": "N264", "bonds_angstrom": {"O108": 1.471, "Zn45": 1.904, "Zn41": 2.003, "In18": 2.124}, "bond_angles_degrees": [88.5, 107.4, 110.6, 114.5, 115.4, 117.7], "iao_charge": -0.89}, {"atom": "O108", "bonds_angstrom": {"N264": 1.471, "Hf183": 2.0, "Hf179": 2.763}, "bond_angles_degrees": [103.9, 112.2, 120.2], "iao_charge": -0.55, "iao_charge_in_the_clean_stack": -0.8}, {"atom": "Hf146", "bonds_angstrom": {"O211": 2.014, "O72": 2.057, "O237": 2.095, "O133": 2.132, "O135": 2.133, "O224": 2.407, "O212": 2.441}, "iao_charge": 1.56, "iao_charge_in_the_clean_stack": 1.58}, {"atom": "O119", "bonds_angstrom": {"Hf165": 2.044, "Hf152": 2.049, "Hf180": 2.119}, "bond_angles_degrees": [97.3, 128.1, 132.8], "iao_charge": -0.77, "iao_charge_in_the_clean_stack": -0.77}, {"atom": "Hf171", "bonds_angstrom": {"O94": 1.919, "O75": 2.046, "O88": 2.054, "O248": 2.091, "O247": 2.146}, "iao_charge": 1.54, "iao_charge_in_the_clean_stack": 1.5}, {"atom": "Hf178", "bonds_angstrom": {"O194": 2.041, "O258": 2.053, "O205": 2.062, "O224": 2.102, "O229": 2.127, "O94": 2.321, "O72": 2.419}, "iao_charge": 1.52, "iao_charge_in_the_clean_stack": 1.52}, {"atom": "O237", "bonds_angstrom": {"Hf146": 2.095, "Hf152": 2.192, "Hf179": 2.216, "Hf183": 2.579}, "bond_angles_degrees": [86.7, 92.6, 100.4, 103.8, 114.3, 142.4], "iao_charge": -0.81, "iao_charge_in_the_clean_stack": -0.8}], "new_bonds_angstrom": {"In18–N264": 2.12, "Zn41–N264": 2.0, "Zn45–N264": 1.9, "O108–N264": 1.47, "Hf179–O198": 2.26, "Hf183–O237": 2.58}, "broken_bonds_angstrom": {"O108–Hf146": 3.67, "O119–Hf171": 3.14, "Hf178–O237": 3.47}, "largest_move_of_a_host_atom_angstrom": {"within 5 Å": 1.71, "beyond": 0.48}, "localised_orbitals": [{"eV": 0.62, "spin": "both", "filling": 1.0, "share_on_the_near_atoms": 0.93, "largest_shares": {"N264": 0.36, "O108": 0.23, "Zn41": 0.09}}, {"eV": 0.73, "spin": "both", "filling": 1.0, "share_on_the_near_atoms": 0.91, "largest_shares": {"N264": 0.38, "O108": 0.22, "Zn45": 0.08, "O197": 0.07}}], "included_correction_for_periodic_images_eV": 0.04, "near_atoms_angstrom": {"N264": [0.22, 0.07, 0.42], "O108": [0.54, 0.09, -1.02], "In18": [-1.66, 0.97, 0.79], "Zn45": [1.56, 1.39, 0.69], "Zn41": [0.48, -1.7, 1.32], "Hf183": [0.18, -1.66, -1.9], "O244": [1.19, -2.6, -0.34], "O197": [-2.87, -0.6, 0.07], "O263": [-2.41, 1.84, -1.05], "O222": [0.53, -0.34, 3.23], "O223": [-1.28, -2.32, 1.97], "O198": [3.3, 0.47, 0.37], "O242": [2.07, 2.39, -1.17], "O120": [-1.49, -2.64, -1.52], "Zn58": [-2.32, -2.47, 0.27], "Hf179": [3.08, 0.76, -1.87], "O249": [1.21, 3.22, 1.31], "O237": [1.69, -0.15, -3.34], "O126": [-1.9, 2.92, 1.5], "O133": [-0.79, -1.34, -3.68], "O211": [-1.41, 1.28, -3.8], "Hf146": [0.13, 0.31, -4.66], "Hf152": [2.8, -1.97, -3.86], "O224": [1.03, 2.54, -4.45], "O229": [3.47, 2.03, -3.5], "O212": [1.42, -1.62, -5.41], "O88": [3.79, -3.91, -2.65], "Hf180": [5.25, -2.44, -1.97], "O135": [-1.37, -0.09, -6.12], "O72": [1.19, 0.75, -6.37], "Hf178": [2.84, 2.3, -5.51], "O119": [4.84, -2.06, -4.01], "O247": [2.73, -3.73, -5.08], "O94": [3.01, 4.37, -4.47], "O258": [3.68, 0.62, -6.35], "Hf171": [4.16, -5.11, -4.27], "O194": [3.44, -6.88], "Hf165": [-5.03, -2.22, -5.71], "O248": [-5.11, 4.81, -3.8], "O205": [4.61, 3.08, -6.22], "O75": [4.82, -4.7, -6.16]}}, "change of HSE06's formation energy in a cell of twice the area, eV": -0.08, "higher_forms_without_the_electronic_search": {"r²SCAN": [{"eV_higher": 0.41, "net_spin_moment_mu_B": 0, "new_bonds_angstrom": {"In18–N264": 2.22, "Zn41–N264": 1.98, "Zn45–O108": 2.01, "Zn45–N264": 1.96, "Zn60–O74": 2.12, "Hf179–O198": 2.28, "Hf183–O237": 2.65, "O222–N264": 1.54}, "broken_bonds_angstrom": {"Zn41–O222": 2.68, "Zn60–O223": 2.85, "O108–Hf146": 3.7, "O119–Hf171": 3.16, "Hf178–O237": 3.29}}, {"eV_higher": 1.16, "net_spin_moment_mu_B": 0, "new_bonds_angstrom": {"In18–N264": 2.3, "Zn41–N264": 2.03, "Zn42–O244": 2.06, "Zn45–N264": 1.96, "O108–N264": 1.53, "Hf179–O198": 2.29, "Hf183–O197": 2.34, "Hf183–O211": 2.48, "Hf183–O214": 2.26, "Hf183–O263": 2.22, "Hf183–N264": 2.28}, "broken_bonds_angstrom": {"Ga3–O67": 2.77, "Zn41–O73": 2.61, "Zn42–O188": 2.43, "O108–Hf146": 3.34, "O119–Hf171": 3.06, "Hf178–O237": 2.97, "Hf183–O186": 3.92, "Hf183–O244": 4.32}}, {"eV_higher": 1.39, "net_spin_moment_mu_B": 0, "new_bonds_angstrom": {"In18–N264": 2.13, "Zn41–N264": 2.03, "Zn45–N264": 1.91, "Hf183–N264": 2.28}}]}}, {"charge": "0", "formation_energy_eV": {"HSE06": 4.81, "HISS": 4.91, "r²SCAN": 4.68}, "in_HSE06": {"net_spin_moment_mu_B": 1, "atoms": [{"atom": "N264", "bonds_angstrom": {"Zn45": 1.929, "In18": 2.128, "Zn41": 2.308, "Hf183": 2.316}, "bond_angles_degrees": [87.1, 104.2, 106.6, 107.4, 118.1, 127.8], "iao_charge": -0.96}], "new_bonds_angstrom": {"In18–N264": 2.13, "Zn41–N264": 2.31, "Hf183–N264": 2.32}, "largest_move_of_a_host_atom_angstrom": {"within 5 Å": 0.13, "beyond": 0.03}, "hirshfeld_spins": {"N264": 0.72}, "hyperfine_couplings_MHz": [{"atom": "N264", "isotope": "N-14", "isotropic": 22.6, "principal_values": [-14.2, -13.3, 95.2]}, {"atom": "Zn45", "isotope": "Zn-67", "isotropic": -32.9, "principal_values": [-37.6, -31.5, -29.7]}, {"atom": "O244", "isotope": "O-17", "isotropic": -18.1, "principal_values": [-29.8, -12.4, -12.1]}, {"atom": "Zn41", "isotope": "Zn-67", "isotropic": -20.3, "principal_values": [-28.9, -23.8, -8.3]}], "localised_orbitals": [{"eV": 2.59, "spin": "down", "filling": 0.0, "share_on_the_near_atoms": 0.93, "largest_shares": {"N264": 0.6, "Zn41": 0.09}}], "included_correction_for_periodic_images_eV": 0.0, "near_atoms_angstrom": {"N264": [0.0, 0.0, 0.0], "Zn45": [1.47, 1.22, 0.26], "In18": [-1.74, 0.96, 0.77], "Zn41": [0.49, -1.78, 1.39], "Hf183": [0.13, -1.5, -1.76], "O244": [1.23, -2.46, -0.26], "O108": [1.05, 0.09, -2.66], "O197": [-2.97, -0.59, 0.09], "O222": [0.55, -0.42, 3.07], "O263": [-2.44, 1.83, -1.07], "O198": [3.17, 0.42, 0.71], "O223": [-2.33, 1.96], "O120": [-1.53, -2.59, -1.49], "O242": [2.11, 2.32, -1.33], "Zn58": [-2.39, -2.44, 0.27], "O249": [1.15, 3.06, 1.21], "O126": [2.89, 1.49]}}, "change of HSE06's formation energy in a cell of twice the area, eV": 0.0, "higher_forms_without_the_electronic_search": {"r²SCAN": [{"eV_higher": 0.06, "net_spin_moment_mu_B": 1, "new_bonds_angstrom": {"In18–N264": 2.17, "Zn41–N264": 2.09, "Zn45–O108": 2.25, "Zn45–O255": 1.97, "Zn45–N264": 1.98, "Hf179–O198": 2.08, "Hf181–O237": 2.38, "Hf183–N264": 2.36}, "broken_bonds_angstrom": {"Zn45–O198": 3.67, "Zn45–O249": 3.02, "Hf179–O237": 3.02}}]}}, {"charge": "−1", "formation_energy_eV": {"HSE06": 6.36, "HISS": 7.01, "r²SCAN": 5.48}, "in_HSE06": {"net_spin_moment_mu_B": 0, "atoms": [{"atom": "N264", "bonds_angstrom": {"Zn45": 1.911, "Zn41": 1.986, "In18": 2.074, "Hf183": 2.168}, "bond_angles_degrees": [93.1, 102.8, 105.7, 107.8, 117.4, 127.4], "iao_charge": -1.33}], "new_bonds_angstrom": {"In18–N264": 2.07, "Zn41–N264": 1.99, "Zn45–N264": 1.91, "Hf183–N264": 2.17}, "largest_move_of_a_host_atom_angstrom": {"within 5 Å": 0.16, "beyond": 0.14}, "localised_orbitals": [{"eV": 0.68, "spin": "both", "filling": 1.0, "share_on_the_near_atoms": 0.81, "largest_shares": {"N264": 0.37, "O197": 0.12, "Zn45": 0.07}}, {"eV": 0.81, "spin": "both", "filling": 1.0, "share_on_the_near_atoms": 0.86, "largest_shares": {"N264": 0.43, "Zn41": 0.08, "O197": 0.07}}], "included_correction_for_periodic_images_eV": 0.07, "near_atoms_angstrom": {"N264": [0.02, -0.11, 0.0], "Zn45": [1.43, 1.16, 0.21], "In18": [-1.64, 0.94, 0.67], "Zn41": [0.39, -1.56, 1.31], "Hf183": [0.13, -1.45, -1.7], "O244": [1.23, -2.55, -0.3], "O108": [1.14, 0.01, -2.76], "O197": [-2.96, -0.58, 0.06], "O222": [0.53, -0.43, 3.17], "O198": [3.18, 0.42, 0.7], "O263": [-2.48, 1.87, -1.09], "O223": [-1.3, -2.36, 1.98], "O120": [-1.53, -2.6, -1.49], "O242": [2.1, 2.3, -1.37], "Zn58": [-2.38, -2.44, 0.27], "O249": [1.16, 3.03, 1.21], "O126": [-1.91, 2.85, 1.45]}}, "change of HSE06's formation energy in a cell of twice the area, eV": -0.01, "higher_forms_without_the_electronic_search": {"r²SCAN": [{"eV_higher": 0.34, "net_spin_moment_mu_B": 0, "new_bonds_angstrom": {"In18–N264": 2.13, "Zn41–N264": 2.0, "Zn45–O255": 2.06, "O108–Hf152": 2.6, "Hf179–O198": 2.08, "Hf181–O237": 2.26, "Hf183–N264": 2.16}, "broken_bonds_angstrom": {"Zn41–O73": 2.79, "Zn45–O198": 3.45, "Hf179–O237": 3.13}}]}}], "agreement_of_the_functionals": {"formation_energies_of_one_sign": "4 of 7"}, "run_times": ["r²SCAN relaxation in our DFT code, 43 runs (263 atoms): 108 to 2,800 s each on 16 vCPUs (AMD EPYC, Intel Xeon).", "search of the defect's forms with the learned potential PET-MAD, 2 runs (263 atoms): 232 to 311 s each on 16 vCPUs (Intel Xeon).", "r²SCAN single point with a search for lower states in our DFT code, 9 runs (263 atoms): 173 to 753 s each on 32 vCPUs (AMD EPYC, Intel Xeon).", "r²SCAN rough single points on the proposed forms in our DFT code, 3 runs (263 atoms): 93 to 333 s each on 16 vCPUs (AMD EPYC, Intel Xeon).", "relaxations with a learned potential, and not DFT, 12 runs (263 atoms): 7 to 22 s each on one shared H100.", "r²SCAN relaxation in our DFT code, 3 runs (263 atoms): 16 to 25 s each on one H100.", "HSE06 relaxation in our DFT code, 11 runs (263 to 526 atoms): 22 to 55 s each on one H200.", "HSE06 single point with a search for lower states in our DFT code (263 atoms): 1,211 s on 32 vCPUs (AMD EPYC).", "HSE06 relaxation in our DFT code, 8 runs (263 to 526 atoms): 27 to 185 s each on one H100.", "HSE06 single point with a search for lower states in our DFT code, 9 runs (263 atoms): 66 to 545 s each on one H100.", "HSE06 single point with a search for lower states in our DFT code, 6 runs (263 atoms): 53 to 75 s each on one H200.", "HISS single point with a search for lower states in our DFT code (263 atoms): 88 s on one H100.", "HISS single point with a search for lower states in our DFT code (263 atoms): 1,617 s on 32 vCPUs (AMD EPYC).", "HISS single point with a search for lower states in our DFT code, 6 runs (263 atoms): 68 to 96 s each on one H200.", "TASK single point with a search for lower states in our DFT code (263 atoms): 20 s on one H100.", "TASK single point with a search for lower states in our DFT code, 7 runs (263 atoms): 174 to 506 s each on 32 vCPUs (AMD EPYC, Intel Xeon)."]}